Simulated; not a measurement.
{"formula": "C10H8CoN14", "space_group": "C2/c", "property": "relaxed structure and formation energy", "method": {"name": "r²SCAN+rVV10", "program": "dft", "known_error": "On molecular and organic crystals with hydrogen in our tests, none with a Hubbard U, it put 14 formation energies 0.1 eV per atom below their measured enthalpies, and made volumes 5% too small, on average. Its competing phases and elements may have used any of our builds. Put on one zero, their energies agreed within 0.13 meV per atom in nine of ten, but about one magnetic run in fifty ended in another state."}, "notes": ["DFT took every step of the relaxation. No distortion of lower symmetry was looked for, except any that an order of spins or orbitals brings, so the crystal may be unstable against one.", "The hull is built from a list of measured and predicted phases of these elements, in the same method. Most of those were relaxed by a learned potential and then loosely by DFT, which in a few left the potential's cell as it was.", "In our tests the cohesive energies of 22 transition metals missed by 0.4 eV per atom on average, and a compound carries its elements' errors in proportion.", "The formation energy leaves out zero-point energy, which matters with so much hydrogen, and in our tests those of compounds rich in N–H bonds lay 0.06 to 0.19 eV per atom below their measured enthalpies.", "An organic compound can lie far above the hull and still keep, since its bonds change only over high barriers.", "The groups are judged by their atoms' distances, and leave out bonds to metals.", "A label such as C1 counts that element's sites, in the structure's order.", "The formation energy is relative to ferromagnetic fcc Co (lower in r²SCAN+rVV10 than its usual form), graphite, N₂ molecules and H₂ molecules.", "Our list of phases has no other structure of this formula, so none was compared.", "Without a U, the gap in r²SCAN+rVV10 of a compound with moments on an open d shell can be several times too narrow.", "r²SCAN+rVV10 can choose the wrong magnetic order, or give one to a crystal that really has none."], "caution": "Some of these results are doubtful; see the notes after them.", "structure": {"cell": {"a": 14.563, "b": 8.767, "c": 13.333, "beta": 119.99}, "sites": [["Co", "4c", 0.25, 0.25, 0], ["C", "8f", 0.0297, 0.1154, 0.8939], ["C", "8f", 0.0483, 0.0025, 0.6522], ["C", "8f", 0.0811, 0.1749, 0.4116], ["C", "8f", 0.1307, 0.4212, 0.7561], ["C", "8f", 0.1385, 0.4377, 0.1167], ["N", "8f", 0.0242, 0.143, 0.1448], ["N", "8f", 0.087, 0.4847, 0.6552], ["N", "8f", 0.1101, 0.3207, 0.425], ["N", "8f", 0.1312, 0.076, 0.9446], ["N", "8f", 0.1594, 0.0685, 0.4553], ["N", "8f", 0.1587, 0.3575, 0.8435], ["N", "8f", 0.1754, 0.3667, 0.0719], ["H", "8f", 0.0129, 0.2359, 0.8905], ["H", "8f", 0.0526, 0.401, 0.3945], ["H", "8f", 0.132, 0.033, 0.6972], ["H", "8f", 0.1875, 0.3542, 0.4655]], "relaxed_in": "r²SCAN+rVV10", "before_relaxation": {"source": "a measured one from the Crystallography Open Database", "space_group": "C2/c", "cell": {"a": 14.747, "b": 8.859, "c": 13.423, "beta": 119.3}, "sites": [["Co", "4c", 0.25, 0.25, 0], ["C", "8f", 0.0308, 0.1165, 0.8933], ["C", "8f", 0.0457, 0.0061, 0.6496], ["C", "8f", 0.0804, 0.1692, 0.412], ["C", "8f", 0.1344, 0.4232, 0.758], ["C", "8f", 0.1397, 0.4395, 0.1173], ["N", "8f", 0.0231, 0.1379, 0.1417], ["N", "8f", 0.0875, 0.486, 0.6571], ["N", "8f", 0.1071, 0.3142, 0.4237], ["N", "8f", 0.1298, 0.0788, 0.9429], ["N", "8f", 0.1572, 0.067, 0.454], ["N", "8f", 0.1648, 0.3626, 0.8437], ["N", "8f", 0.1758, 0.3729, 0.0722], ["H", "8f", 0.0121, 0.2177, 0.887], ["H", "8f", 0.0598, 0.3828, 0.3978], ["H", "8f", 0.1151, 0.0353, 0.6851], ["H", "8f", 0.1717, 0.3394, 0.4573]]}}, "values": {"formation_energy_eV_per_atom": 0.121, "energy_above_hull_meV_per_atom": 269, "cohesive_energy_eV_per_atom": 4.97, "band_gap_eV": 1.53, "gap_is_direct": true, "least_direct_gap_eV": 1.53, "density_g_per_cm3": 1.73, "volume_Å3_per_atom": 11.17, "magnetic_order": "antiferromagnetic", "kind_of_order_is_decided_in_this_method": false, "net_moment_μB_per_formula_unit": 0.0, "covalent_groups_of_non_metals_per_formula_unit": {"C3H4N4": 2, "C2N3": 2}, "dimensions_of_bonding": 2, "is_polar": false, "nearest_neighbours_Å": {"N–H": 1.01, "C–H": 1.08, "C–N": 1.16, "N–N": 1.32, "Co–N": 2.05}, "neighbours": {"Co": "6 N (2 at 2.05, 2 at 2.06 and 2 at 2.14 Å) [CoN₆ octahedron]", "C1 and C2": "1 H at 1.08 to 1.09 Å, 1 N at 1.31 to 1.33 Å and 1 C at 1.40 Å (N–C–C 120 to 122°)", "C3": "3 N (1 at 1.33 and 2 at 1.36 Å)", "C4 and C5": "2 N at 1.16 to 1.29 Å (172 to 173° apart)", "N1 and N2": "2 C at 1.29 to 1.36 Å (115 to 124° apart)", "N3": "2 H at 1.01 and 1.02 Å (119° apart) and 1 C at 1.33 Å", "N4": "1 N at 1.32 Å, 1 C at 1.33 Å (N–N–C 121°) and 1 Co at 2.14 Å", "N5": "1 N at 1.32 Å and 1 C at 1.36 Å (N–N–C 118°)", "N6 and N7": "1 C at 1.16 to 1.17 Å and 1 Co at 2.05 to 2.06 Å (C–N–Co 163 to 176°)", "H1 and H3": "1 C at 1.08 to 1.09 Å", "H2 and H4": "1 N at 1.01 to 1.02 Å, facing 1 N at 2.05 to 2.06 Å (N–H···N 163 to 177°)"}, "lowest_mixture_of_other_formulas": [{"formula": "C3H6N6", "space_group": "P2_1/c", "share_of_atoms": 0.606, "formation_energy_eV_per_atom": -0.23}, {"formula": "N2", "space_group": "P4_2/mnm", "share_of_atoms": 0.182, "formation_energy_eV_per_atom": -0.047, "structure_is_from": "the Materials Project"}, {"formula": "C", "share_of_atoms": 0.182}, {"formula": "Co", "share_of_atoms": 0.03}], "energy_above_that_mixture_meV_per_atom": 269}, "measured": ["Measured at 295 K: a = 14.747 Å, b = 8.859 Å, c = 13.423 Å and β = 119.30° (Switlicka-Olszewska et al., Dalton transactions, 2016; COD 7039197). The relaxed volume is 3.6% smaller. In the measured cell, the relaxed fractional coordinates put every atom but H within 0.10 Å of its measured place, and every H within 0.25 Å. A measured place of H is often rough, above all where it was found with X-rays, which hardly see H and put it too near the atom that it is bonded to."], "notes_on_the_results": {"notes": ["The lowest orders that were compared lie within 1 meV per magnetic atom of each other, so in this method the crystal would order only below about 10 K, if at all, unless other pairs of spins couple more strongly.", "The strongest bonds, judged by their lengths, form layers, and the shortest contact between those is N–H at 2.06 Å. Between atoms other than H it is N–N at 3.04 Å.", "Started from a learned potential's guess instead, DFT ends with 28 of the 66 atoms over 0.15 Å from the places that are given, by up to 0.27 Å for H, in a cell that is strained by up to 3%, and with other spins. That is 167 meV lower for all 66 atoms together.", "The magnetic order is undecided, since the lowest states are too close to rank with confidence.", "The gap depends on the order: in r²SCAN+rVV10 and on the same k-points, another state, with a net moment of 3.0 μB per formula unit, has a gap that is 0.28 eV narrower.", "The band gap is direct, at Γ. The conduction bands are as low at the zone-boundary point k = (0.5, 0.5, 0), to within 0.01 eV. Here k is in the reciprocal axes of the conventional cell."]}, "run_times": {"relaxation_and_ground_state": ["The learned potential PET-OMat, first guess at the structure, which DFT may not use (66 atoms): 30 s on 4 vCPUs (AMD EPYC).", "r²SCAN+rVV10 single point, 24 runs: from 8 s (66 atoms, 15 k-points, light settings) to 61 s (132 atoms, 6 k-points, spin-polarised, light settings) on 16 vCPUs, summing to 8.8 min.", "r²SCAN+rVV10 relaxation, 11 runs (spin-polarised): from 16 s (66 atoms, 15 k-points, 2 steps) to 11 min (132 atoms, 18 k-points, 13 steps) on 16 vCPUs, summing to 37 min.", "r²SCAN+rVV10 single point with band energies, 2 runs (66 atoms, 63 k-points, spin-polarised): 80 s (bands at 51 k-points) and 2.0 min (bands at 96 k-points) on 16 vCPUs (AMD EPYC).", "Together these used 13 vCPU-hours."]}}